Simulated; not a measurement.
{"formula": "Mg3CoPd2Sn3", "space_group": "P-62m", "property": "relaxed structure and formation energy", "method": {"name": "r²SCAN", "program": "dft", "known_error": "On magnetic metals in our tests, it missed measured formation enthalpies by 0.08 eV per atom and volumes by 2% on average. Its competing phases and elements may have used any of our builds. Put on one zero, their energies agreed within 0.13 meV per atom in nine of ten, but about one magnetic run in fifty ended in another state."}, "notes": ["A learned potential took the relaxation's first steps, and DFT finished it. No distortion of lower symmetry was looked for, except any that an order of spins or orbitals brings, so the crystal may be unstable against one.", "The values with spin–orbit coupling rest on a further run, with no atom moved and the spins started along c. All the others leave it out.", "The hull is built from a list of measured and predicted phases of these elements, in the same method. Most of those were relaxed by a learned potential and then loosely by DFT, which in a few left the potential's cell as it was.", "In our tests the cohesive energies of 22 transition metals missed by 0.4 eV per atom on average, and a compound carries its elements' errors in proportion.", "The states at the Fermi level are averaged over about 0.1 eV.", "Our list of phases has no other structure of this formula, so none was compared.", "r²SCAN puts the magnetic metals Cr, Fe and Co too low in energy beside many of their compounds, so one that has been made can seem unstable, most of all where that element is among its competing phases. In our tests, the formation energies of CoSb, Co₂P, Zr₂Co, HfCo₂, FeGe, FeSi and Cr₃Si lay about 0.1 to 0.2 eV per atom above measured ones, but those of Pt's alloys with Cr or Fe (CrPt₃, FePt, FePt₃ and Fe₃Pt) lay about as far below. r²SCAN puts grey tin, the reference for Sn, about 0.1 eV per atom too far below white tin, the metal (against the real difference in Mehl et al., arXiv:2010.07168). So a metal's formation energy can be about 0.1 eV too high for each Sn atom, as our fit to measured intermetallics also finds, with a wide scatter. That changes its energy above the hull only where elemental Sn is a competing phase.", "r²SCAN can give a metal moments that are too large, or that the real one lacks, and can choose the wrong order."], "caution": "Some of these results are doubtful; see the notes after them.", "values": {"formation_energy_eV_per_atom": -0.373, "energy_above_hull_meV_per_atom": 37, "cohesive_energy_eV_per_atom": 3.47, "band_gap_eV": 0.0, "states_at_fermi_level_per_eV_per_atom": 0.32, "unenhanced_sommerfeld_coefficient_mJ_per_K2_per_mol_of_atoms": 0.76, "density_g_per_cm3": 7.17, "volume_Å3_per_atom": 18.04, "magnetic_order": "antiferromagnetic", "kind_of_order_is_decided_in_this_method": false, "net_moment_μB_per_formula_unit": 0.0, "formation_energy_with_spin_orbit_eV_per_atom": -0.37, "band_gap_with_spin_orbit_eV": 0.0, "states_at_fermi_level_with_spin_orbit_per_eV_per_atom": 0.33, "dimensions_of_bonding": 3, "is_polar": false, "nearest_neighbours_Å": {"Co–Sn": 2.62, "Pd–Sn": 2.78, "Mg–Pd": 2.86}, "neighbours": {"Mg": "4 Pd at 2.86 Å, 1 Co at 2.93 Å, 6 Sn (2 at 3.06 and 4 at 3.08 Å) and 2 Mg at 3.29 Å", "Co": "6 Sn at 2.62 Å and 3 Mg at 2.93 Å", "Pd": "3 Sn at 2.78 Å, 6 Mg at 2.86 Å and 2 Pd at 3.29 Å", "Sn": "2 Co at 2.62 Å, 2 Pd at 2.78 Å, 6 Mg (2 at 3.06 and 4 at 3.08 Å) and 2 Sn at 3.29 Å"}, "shortest_distances_of_other_pairs_Å": {"Co–Co": 3.29}, "lowest_mixture_of_other_formulas": [{"formula": "MgPdSn", "space_group": "F-43m", "share_of_atoms": 0.667, "formation_energy_eV_per_atom": -0.55, "structure_is_from": "OQMD"}, {"formula": "Mg2Sn", "space_group": "Fm-3m", "share_of_atoms": 0.167, "formation_energy_eV_per_atom": -0.26, "structure_is_from": "the Materials Project"}, {"formula": "Co", "share_of_atoms": 0.111}, {"formula": "Sn", "share_of_atoms": 0.056}], "energy_above_that_mixture_meV_per_atom": 37}, "structure": {"cell": {"a": 7.55, "c": 3.289}, "sites": [["Mg", "3f", 0.3878, 0, 0], ["Co", "1a", 0, 0, 0], ["Pd", "2d", "1/3", "2/3", 0.5], ["Sn", "3g", 0.7291, 0, 0.5]], "relaxed_in": "r²SCAN", "before_relaxation": {"source": "a calculated one from the Alexandria database", "space_group": "P-62m", "cell": {"a": 7.526, "c": 3.391}, "sites": [["Mg", "3f", 0.39, 0, 0], ["Co", "1a", 0, 0, 0], ["Pd", "2d", "1/3", "2/3", 0.5], ["Sn", "3g", 0.7342, 0, 0.5]]}}, "notes_on_the_results": {"notes": ["The formation energy is relative to hcp Mg, ferromagnetic fcc Co (lower in r²SCAN than its usual form), fcc Pd (ferromagnetic in r²SCAN, unlike the real metal; the moments lower that metal by about 10 meV per Pd atom) and grey Sn.", "The relaxed crystal is itself among the listed phases, one from Alexandria.", "The magnetic order is undecided, since the lowest states are too close to rank with confidence."]}, "run_times": {"relaxation_and_ground_state": ["The learned potential PET-OMat, first guess at the structure, which DFT may not use (9 atoms): 7 s on 4 vCPUs (AMD EPYC).", "r²SCAN single point, 11 runs: from 15 s (9 atoms, 275 k-points, light settings) to 1.8 min (18 atoms, 150 k-points, spin-polarised, light settings) on 4 vCPUs (AMD EPYC), summing to 7.6 min.", "r²SCAN single point, 6 runs (spin-polarised): from 25 s (18 atoms, 198 k-points, light settings) to 1.9 min (36 atoms, 144 k-points, light settings) on 16 vCPUs (AMD EPYC), summing to 5.4 min.", "r²SCAN relaxation, 2 runs (spin-polarised): 17 s (9 atoms, 275 k-points, 5 steps) and 84 s (18 atoms, 360 k-points, 4 steps) on 16 vCPUs (AMD EPYC).", "r²SCAN relaxation (9 atoms, 275 k-points, 5 steps): 20 s on 4 vCPUs (AMD EPYC).", "r²SCAN single point with band energies (18 atoms, 360 k-points, bands at 147 k-points, spin-polarised): 1.7 min on 16 vCPUs (AMD EPYC).", "r²SCAN single point with density of states (18 atoms, 72 k-points, 576-point k-mesh for the density of states, spin-polarised): 48 s on 16 vCPUs (AMD EPYC).", "r²SCAN+SOC single point with density of states (18 atoms, 72 k-points, 576-point k-mesh for the density of states): 2.8 min on 16 vCPUs (AMD EPYC).", "Together these used 3.8 vCPU-hours."]}}